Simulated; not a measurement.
{"material": "amorphous B₀.₉Ba₀.₁O₁.₂₄N₀.₁₄ on Ga₂AsSb", "family": "amorphous insulators on silicon, germanium and other cubic channels", "design": {"channel": "Ga2AsSb", "host": "B", "guest": "Ba", "share": 0.1, "nitrogen": 0.1}, "what": "one periodic stack of amorphous B₀.₉Ba₀.₁O₁.₂₄N₀.₁₄ and Ga₂AsSb(001), with two interfaces", "formula": "Ba8Ga48As20B68N12O104Sb20", "method": "A stack is periodic, with two abrupt interfaces on Ga₂AsSb(001), and has no native oxide, interlayer, hydrogen or fixed charge. Both of the channel's faces end in Ga. The insulator has just enough extra anions to take the electrons of the faces' cut bonds. The channel is an unstrained, ordered cell of eight atoms, and not a random alloy. The insulator was melted and quenched between the faces by the learned potential PET-MAD, with every mass set to 25 u, under restraints that keep the channel whole, its back bonds free of anions, the anions apart and the film unpolarised. Then r²SCAN relaxed it for up to about eight steps at one k-point, with the channel's inner planes held, and lined up the two sides by the potentials at their atoms. The insulator's edges are medians over 6 cells of the glass alone, which PET-MAD quenched and r²SCAN relaxed. They are from PBE0 with 1/ε∞ of exact exchange, in one snapshot of PET-MAD's zero-point and 300 K vibrations. The channel's edges are HSE06's at r²SCAN's lattice, with the valence edge raised as spin–orbit coupling raises r²SCAN's. The code is our DFT code, but for the channel's lattice and spin–orbit shift and the glass's ε∞, which are VASP's.", "check_against_measurements": {"summary": "This method failed its check, against internal photoemission from one group on 12 channels and photoemission from seven groups on silicon. Between channels, a change in the insulator's conduction edge over the channel's valence edge was 0.68 eV off (root mean square), where 0.5 was allowed and predicting no change gives 0.70. A change of insulator was 0.69 eV off for electrons, against 0.64, and 0.87 for holes, against 0.92. Without silica, both were about twice as far off as predicting no change. Against internal photoemission, the conduction edges of insulators other than silica lay 0.5 eV too low on silicon, on average, and 0.5 eV too high on germanium. Barriers for holes were 0.7 eV too high on average, and Al₂O₃'s and HfO₂'s on silicon 0.9 to 2.3 eV too high. Nine of the alloy channels weren't compared, SiGe among them. The channel's gap, which the barrier for electrons subtracts, is unchecked, as are the density, the permittivity and the bonds.", "properties": {}}, "caveats": ["The potential feels no long-range field, and it sets where the ions near the interface end up, and so the interface's dipole. Melting eight pairs again in r²SCAN moved their mean barriers by up to 0.7 eV, and the standard errors leave that out.", "A stack has a gap if r²SCAN gives it over 0.3 eV at its one k-point. The others are averaged in, and the mean is unsound if they are the majority.", "By our own rule, a cell is partly crystallised if its cations' strongest Bragg peak is over half a perfect crystal's. Glassy ones have 0.15 to 0.4 of it, and some lie between.", "The hybrid's gaps of these glasses can miss those of real films by about 2 eV either way. Silica's is 9.9 eV against a measured 8.9 (Afanas'ev and Stesmans, 2000)."], "this_stack": {"electron_barrier_ev": 2.614, "hole_barrier_ev": 5.101, "r2scan_gap_at_one_k_point_ev": 1.424}, "mean_of_all_stacks": {"electron_barrier_ev": 3.363, "hole_barrier_ev": 4.351, "percent_with_a_gap": 100.0}, "partly_crystallised": false, "strongest_bragg_peak_of_the_cations": 0.129, "mean_atom_of_the_channel_faces": {"bonds_to_insulator_anions": 2.062, "bonds_to_insulator_cations": 0.125, "bonds_along_the_face": 0.0, "share_with_under_four_bonds": 0.0}, "largest_force_left_ev_angstrom": 0.192, "quench_ps": 13.8, "structure_from_learned_potential": {"lattice_angstrom": [[11.814, 0.0, 0.0], [0.0, 11.814, 0.0], [0.0, 0.0, 37.871]], "sites_fractional": [["Ga", 0.047, 0.0222, 0.3847], ["Ga", 0.2444, 0.2403, 0.3864], ["Ga", 0.9892, 0.458, 0.3937], ["Ga", 0.2692, 0.7695, 0.388], ["Ga", 0.5255, 0.9598, 0.3959], ["Ga", 0.7517, 0.271, 0.3841], ["Ga", 0.5386, 0.4989, 0.3945], ["Ga", 0.7041, 0.7275, 0.3943], ["As", 0.1186, 0.3634, 0.3503], ["Sb", 0.3901, 0.1119, 0.3539], ["As", 0.1388, 0.8774, 0.3467], ["Sb", 0.3781, 0.6079, 0.3557], ["As", 0.6269, 0.3809, 0.3473], ["Sb", 0.8745, 0.1167, 0.3509], ["As", 0.6232, 0.8601, 0.3471], ["Sb", 0.878, 0.6231, 0.3584], ["Ga", 0.0057, 0.2438, 0.3111], ["Ga", 0.2509, 0.0108, 0.3109], ["Ga", 0.0071, 0.7466, 0.314], ["Ga", 0.2352, 0.4963, 0.3136], ["Ga", 0.5054, 0.2451, 0.3129], ["Ga", 0.7367, 0.9936, 0.3114], ["Ga", 0.4999, 0.7394, 0.3119], ["Ga", 0.7504, 0.509, 0.3128], ["As", 0.125, 0.125, 0.2729], ["Sb", 0.375, 0.375, 0.2729], ["As", 0.125, 0.625, 0.2729], ["Sb", 0.375, 0.875, 0.2729], ["As", 0.625, 0.125, 0.2729], ["Sb", 0.875, 0.375, 0.2729], ["As", 0.625, 0.625, 0.2729], ["Sb", 0.875, 0.875, 0.2729], ["Ga", 0.0087, 0.0, 0.234], ["Ga", 0.2413, 0.25, 0.234], ["Ga", 0.0087, 0.5, 0.234], ["Ga", 0.2413, 0.75, 0.234], ["Ga", 0.5087, 0.0, 0.234], ["Ga", 0.7413, 0.25, 0.234], ["Ga", 0.5087, 0.5, 0.234], ["Ga", 0.7413, 0.75, 0.234], ["As", 0.125, 0.375, 0.195], ["Sb", 0.375, 0.125, 0.195], ["As", 0.125, 0.875, 0.195], ["Sb", 0.375, 0.625, 0.195], ["As", 0.625, 0.375, 0.195], ["Sb", 0.875, 0.125, 0.195], ["As", 0.625, 0.875, 0.195], ["Sb", 0.875, 0.625, 0.195], ["Ga", 0.0087, 0.25, 0.156], ["Ga", 0.2413, 0.0, 0.156], ["Ga", 0.0087, 0.75, 0.156], ["Ga", 0.2413, 0.5, 0.156], ["Ga", 0.5087, 0.25, 0.156], ["Ga", 0.7413, 0.0, 0.156], ["Ga", 0.5087, 0.75, 0.156], ["Ga", 0.7413, 0.5, 0.156], ["As", 0.125, 0.125, 0.117], ["Sb", 0.375, 0.375, 0.117], ["As", 0.125, 0.625, 0.117], ["Sb", 0.375, 0.875, 0.117], ["As", 0.625, 0.125, 0.117], ["Sb", 0.875, 0.375, 0.117], ["As", 0.625, 0.625, 0.117], ["Sb", 0.875, 0.875, 0.117], ["Ga", 0.0048, 0.0063, 0.0778], ["Ga", 0.2461, 0.2432, 0.0786], ["Ga", 0.0095, 0.5029, 0.079], ["Ga", 0.2429, 0.7501, 0.0761], ["Ga", 0.5073, 0.0007, 0.0782], ["Ga", 0.7369, 0.2497, 0.0775], ["Ga", 0.5002, 0.51, 0.078], ["Ga", 0.745, 0.747, 0.0794], ["As", 0.1305, 0.3769, 0.0434], ["Sb", 0.3732, 0.119, 0.0374], ["As", 0.1265, 0.8848, 0.0405], ["Sb", 0.3784, 0.6324, 0.0316], ["As", 0.6077, 0.3749, 0.0435], ["Sb", 0.8673, 0.1247, 0.0367], ["As", 0.6218, 0.8656, 0.0426], ["Sb", 0.8705, 0.6177, 0.0395], ["Ga", 0.0244, 0.2444, 0.0057], ["Ga", 0.2118, 0.028, 0.9984], ["Ga", 0.9882, 0.7725, 0.0085], ["Ga", 0.2539, 0.4764, 0.0], ["Ga", 0.4754, 0.2764, 0.0014], ["Ga", 0.7117, 0.0008, 0.0035], ["Ga", 0.5591, 0.7242, 0.9963], ["Ga", 0.7173, 0.4909, 0.0042], ["O", 0.1886, 0.5454, 0.4803], ["O", 0.0156, 0.5915, 0.7324], ["B", 0.3019, 0.7792, 0.8446], ["O", 0.9322, 0.4599, 0.8882], ["B", 0.2156, 0.2598, 0.6115], ["O", 0.6264, 0.6582, 0.4977], ["O", 0.6327, 0.6057, 0.4115], ["O", 0.0731, 0.8262, 0.9137], ["O", 0.8298, 0.976, 0.8281], ["O", 0.9872, 0.5565, 0.4812], ["O", 0.5294, 0.7423, 0.5925], ["O", 0.664, 0.9094, 0.8575], ["O", 0.2701, 0.9883, 0.9551], ["B", 0.1428, 0.6209, 0.9453], ["Ba", 0.874, 0.5827, 0.6799], ["N", 0.5901, 0.4586, 0.5112], ["O", 0.6853, 0.1063, 0.8727], ["B", 0.6917, 0.8322, 0.9462], ["Ba", 0.205, 0.0523, 0.7784], ["B", 0.9191, 0.1965, 0.4953], ["B", 0.0307, 0.2149, 0.6189], ["B", 0.2023, 0.1021, 0.502], ["B", 0.67, 0.5481, 0.5023], ["O", 0.3355, 0.3454, 0.9799], ["N", 0.1997, 0.7979, 0.8658], ["B", 0.4917, 0.9042, 0.6529], ["O", 0.1361, 0.1257, 0.4727], ["B", 0.0844, 0.534, 0.4627], ["B", 0.3121, 0.6912, 0.7446], ["B", 0.7232, 0.8928, 0.4363], ["O", 0.3167, 0.3332, 0.417], ["O", 0.1, 0.3271, 0.559], ["O", 0.0512, 0.1056, 0.6069], ["B", 0.7765, 0.8145, 0.6139], ["B", 0.6216, 0.0278, 0.8497], ["O", 0.8721, 0.0915, 0.4955], ["B", 0.4618, 0.0464, 0.8892], ["B", 0.412, 0.3377, 0.4368], ["B", 0.9118, 0.4357, 0.8538], ["O", 0.4138, 0.2768, 0.4691], ["O", 0.6224, 0.8559, 0.4238], ["O", 0.5836, 0.2807, 0.5464], ["B", 0.8819, 0.9362, 0.9514], ["B", 0.6928, 0.4889, 0.7507], ["N", 0.7507, 0.2109, 0.4306], ["O", 0.0091, 0.7348, 0.6447], ["B", 0.8997, 0.8003, 0.4603], ["B", 0.9641, 0.7335, 0.6128], ["O", 0.6362, 0.5997, 0.9837], ["O", 0.5867, 0.8183, 0.9584], ["N", 0.8578, 0.3684, 0.786], ["O", 0.809, 0.8136, 0.4317], ["B", 0.831, 0.4272, 0.5192], ["O", 0.3316, 0.1791, 0.9442], ["B", 0.2933, 0.9142, 0.4296], ["O", 0.8463, 0.8306, 0.8698], ["O", 0.7354, 0.5322, 0.7815], ["B", 0.5728, 0.5997, 0.7086], ["B", 0.4968, 0.3375, 0.5623], ["B", 0.1497, 0.7565, 0.8964], ["O", 0.1902, 0.9581, 0.6026], ["O", 0.9766, 0.2199, 0.526], ["O", 0.9287, 0.2655, 0.616], ["O", 0.9018, 0.5376, 0.9438], ["B", 0.1164, 0.4019, 0.9505], ["O", 0.2549, 0.3566, 0.5957], ["O", 0.4029, 0.7085, 0.7596], ["O", 0.9534, 0.1907, 0.7973], ["B", 0.8242, 0.329, 0.7517], ["O", 0.7621, 0.7508, 0.6445], ["O", 0.7421, 0.767, 0.9209], ["B", 0.902, 0.5533, 0.9081], ["B", 0.6635, 0.7405, 0.6654], ["O", 0.0955, 0.7101, 0.9657], ["B", 0.5556, 0.7358, 0.5069], ["O", 0.7426, 0.0778, 0.6727], ["B", 0.815, 0.472, 0.8], ["Ba", 0.9881, 0.9644, 0.5463], ["O", 0.7572, 0.3393, 0.5253], ["O", 0.6276, 0.1207, 0.9896], ["N", 0.2136, 0.6805, 0.727], ["O", 0.8842, 0.8167, 0.5999], ["O", 0.8773, 0.3513, 0.4113], ["O", 0.0676, 0.9724, 0.434], ["B", 0.6317, 0.1934, 0.9613], ["B", 0.9011, 0.1402, 0.7643], ["B", 0.7771, 0.9042, 0.8524], ["N", 0.792, 0.5292, 0.5025], ["B", 0.8216, 0.7524, 0.8954], ["O", 0.4919, 0.5465, 0.5917], ["B", 0.4638, 0.4577, 0.5138], ["B", 0.16, 0.0679, 0.4408], ["B", 0.0201, 0.0186, 0.719], ["O", 0.2978, 0.1701, 0.5085], ["B", 0.0243, 0.543, 0.5945], ["Ba", 0.5026, 0.8441, 0.804], ["O", 0.9077, 0.0177, 0.9303], ["O", 0.3197, 0.2235, 0.7578], ["O", 0.8029, 0.0753, 0.7736], ["Ba", 0.191, 0.8421, 0.6658], ["O", 0.86, 0.7123, 0.483], ["B", 0.1127, 0.6327, 0.7316], ["O", 0.4606, 0.5886, 0.6965], ["O", 0.8603, 0.2299, 0.7388], ["N", 0.7485, 0.0039, 0.4501], ["N", 0.9546, 0.8508, 0.9666], ["O", 0.5971, 0.0879, 0.414], ["O", 0.4189, 0.6562, 0.6387], ["N", 0.1596, 0.5106, 0.9599], ["O", 0.9136, 0.2743, 0.469], ["B", 0.9239, 0.2949, 0.8079], ["O", 0.3886, 0.8844, 0.4099], ["O", 0.9876, 0.651, 0.5877], ["O", 0.9511, 0.332, 0.8418], ["O", 0.2815, 0.8823, 0.8217], ["B", 0.906, 0.4346, 0.9613], ["O", 0.2733, 0.0204, 0.4414], ["O", 0.8152, 0.3919, 0.6497], ["O", 0.5628, 0.2847, 0.9621], ["B", 0.3198, 0.269, 0.4897], ["O", 0.9354, 0.01, 0.6912], ["O", 0.1169, 0.1421, 0.9873], ["B", 0.0419, 0.8017, 0.947], ["O", 0.1821, 0.0169, 0.5247], ["O", 0.5963, 0.5306, 0.7372], ["O", 0.385, 0.5118, 0.4936], ["O", 0.13, 0.5126, 0.5827], ["O", 0.3515, 0.0361, 0.8998], ["O", 0.4876, 0.2471, 0.7176], ["Ba", 0.3696, 0.9762, 0.5544], ["O", 0.4991, 0.0269, 0.8555], ["O", 0.6868, 0.867, 0.5984], ["B", 0.0944, 0.854, 0.4377], ["O", 0.8489, 0.5064, 0.8329], ["Ba", 0.9726, 0.1017, 0.8762], ["O", 0.4031, 0.9675, 0.7473], ["N", 0.4253, 0.9387, 0.6804], ["B", 0.1889, 0.904, 0.8457], ["B", 0.8487, 0.2753, 0.4388], ["B", 0.6442, 0.1205, 0.9058], ["B", 0.4037, 0.2355, 0.7379], ["B", 0.6939, 0.1026, 0.4329], ["O", 0.4957, 0.3456, 0.5988], ["B", 0.576, 0.8388, 0.6102], ["O", 0.4215, 0.395, 0.542], ["O", 0.2504, 0.1519, 0.6037], ["O", 0.4672, 0.4618, 0.6483], ["N", 0.6581, 0.6607, 0.6913], ["B", 0.8368, 0.0477, 0.6835], ["O", 0.139, 0.1353, 0.408], ["O", 0.4924, 0.8145, 0.5157], ["B", 0.3156, 0.0661, 0.9335], ["O", 0.1249, 0.9947, 0.844], ["O", 0.7012, 0.1749, 0.932], ["O", 0.1192, 0.9707, 0.7137], ["O", 0.8824, 0.6541, 0.8928], ["O", 0.0043, 0.3664, 0.9588], ["O", 0.0104, 0.7807, 0.4452], ["B", 0.8413, 0.0016, 0.474], ["O", 0.1215, 0.2731, 0.6331], ["B", 0.2727, 0.4727, 0.4885], ["O", 0.1824, 0.3134, 0.9394], ["B", 0.4189, 0.9532, 0.7149], ["B", 0.8837, 0.6028, 0.4876], ["O", 0.6486, 0.0499, 0.8126], ["O", 0.8222, 0.3981, 0.9816], ["O", 0.9382, 0.4177, 0.5336], ["O", 0.7481, 0.3999, 0.733], ["O", 0.959, 0.4717, 0.6149], ["B", 0.0037, 0.325, 0.5389], ["O", 0.3922, 0.7193, 0.8435], ["O", 0.2477, 0.3596, 0.4937], ["O", 0.8991, 0.9052, 0.4819], ["O", 0.5385, 0.0788, 0.9146], ["B", 0.4784, 0.6517, 0.6069], ["B", 0.7602, 0.0366, 0.8042], ["O", 0.7601, 0.9196, 0.9617], ["B", 0.446, 0.5694, 0.662], ["O", 0.9932, 0.0757, 0.7489], ["O", 0.5801, 0.8175, 0.6522], ["B", 0.8989, 0.376, 0.6272], ["B", 0.2831, 0.2773, 0.954], ["N", 0.2104, 0.8241, 0.4311], ["O", 0.0841, 0.4998, 0.4289], ["O", 0.1691, 0.6492, 0.9112], ["B", 0.6433, 0.3568, 0.5257], ["O", 0.4922, 0.9289, 0.6169], ["B", 0.1618, 0.4029, 0.5784], ["B", 0.4795, 0.4516, 0.6123], ["O", 0.5035, 0.4016, 0.4298], ["Ba", 0.6446, 0.2763, 0.6751], ["B", 0.1656, 0.0664, 0.6052]]}, "structure_after_r2scan": {"lattice_angstrom": [[11.814, 0.0, 0.0], [0.0, 11.814, 0.0], [0.0, 0.0, 37.871]], "sites_fractional": [["Ga", 0.0376, 0.0302, 0.3822], ["Ga", 0.2393, 0.2483, 0.3846], ["Ga", 0.9864, 0.4636, 0.3917], ["Ga", 0.2592, 0.7787, 0.3869], ["Ga", 0.5108, 0.9728, 0.3959], ["Ga", 0.7454, 0.2788, 0.3811], ["Ga", 0.5352, 0.5107, 0.3939], ["Ga", 0.7121, 0.7305, 0.3913], ["As", 0.1152, 0.3684, 0.3492], ["Sb", 0.3856, 0.118, 0.3538], ["As", 0.1323, 0.8837, 0.3457], ["Sb", 0.3723, 0.616, 0.3568], ["As", 0.62, 0.3895, 0.3464], ["Sb", 0.8675, 0.1231, 0.3497], ["As", 0.6181, 0.8648, 0.3492], ["Sb", 0.8793, 0.6264, 0.3569], ["Ga", 0.0051, 0.2445, 0.3103], ["Ga", 0.2516, 0.0116, 0.3104], ["Ga", 0.0069, 0.7476, 0.3127], ["Ga", 0.2375, 0.4992, 0.3134], ["Ga", 0.506, 0.2465, 0.3122], ["Ga", 0.7343, 0.9915, 0.3116], ["Ga", 0.5, 0.7406, 0.3125], ["Ga", 0.7499, 0.5103, 0.312], ["As", 0.125, 0.125, 0.2729], ["Sb", 0.375, 0.375, 0.2729], ["As", 0.125, 0.625, 0.2729], ["Sb", 0.375, 0.875, 0.2729], ["As", 0.625, 0.125, 0.2729], ["Sb", 0.875, 0.375, 0.2729], ["As", 0.625, 0.625, 0.2729], ["Sb", 0.875, 0.875, 0.2729], ["Ga", 0.0087, 0.0, 0.234], ["Ga", 0.2413, 0.25, 0.234], ["Ga", 0.0087, 0.5, 0.234], ["Ga", 0.2413, 0.75, 0.234], ["Ga", 0.5087, 0.0, 0.234], ["Ga", 0.7413, 0.25, 0.234], ["Ga", 0.5087, 0.5, 0.234], ["Ga", 0.7413, 0.75, 0.234], ["As", 0.125, 0.375, 0.195], ["Sb", 0.375, 0.125, 0.195], ["As", 0.125, 0.875, 0.195], ["Sb", 0.375, 0.625, 0.195], ["As", 0.625, 0.375, 0.195], ["Sb", 0.875, 0.125, 0.195], ["As", 0.625, 0.875, 0.195], ["Sb", 0.875, 0.625, 0.195], ["Ga", 0.0087, 0.25, 0.156], ["Ga", 0.2413, 0.0, 0.156], ["Ga", 0.0087, 0.75, 0.156], ["Ga", 0.2413, 0.5, 0.156], ["Ga", 0.5087, 0.25, 0.156], ["Ga", 0.7413, 0.0, 0.156], ["Ga", 0.5087, 0.75, 0.156], ["Ga", 0.7413, 0.5, 0.156], ["As", 0.125, 0.125, 0.117], ["Sb", 0.375, 0.375, 0.117], ["As", 0.125, 0.625, 0.117], ["Sb", 0.375, 0.875, 0.117], ["As", 0.625, 0.125, 0.117], ["Sb", 0.875, 0.375, 0.117], ["As", 0.625, 0.625, 0.117], ["Sb", 0.875, 0.875, 0.117], ["Ga", 0.0067, 0.0042, 0.0779], ["Ga", 0.2493, 0.241, 0.0784], ["Ga", 0.0125, 0.5007, 0.0791], ["Ga", 0.2454, 0.7477, 0.0763], ["Ga", 0.5082, 0.9994, 0.0781], ["Ga", 0.7388, 0.2472, 0.0775], ["Ga", 0.5024, 0.5076, 0.0779], ["Ga", 0.7463, 0.7458, 0.0796], ["As", 0.1342, 0.3748, 0.0428], ["Sb", 0.3783, 0.119, 0.0361], ["As", 0.1324, 0.8848, 0.0404], ["Sb", 0.3808, 0.6297, 0.0314], ["As", 0.6135, 0.3744, 0.0427], ["Sb", 0.8692, 0.1214, 0.036], ["As", 0.6208, 0.8614, 0.0426], ["Sb", 0.8768, 0.62, 0.0396], ["Ga", 0.0296, 0.24, 0.0065], ["Ga", 0.2164, 0.0266, 0.9975], ["Ga", 0.9966, 0.7722, 0.0084], ["Ga", 0.2611, 0.4728, 0.9997], ["Ga", 0.4856, 0.2746, 0.0002], ["Ga", 0.7191, 0.9894, 0.0038], ["Ga", 0.5585, 0.719, 0.9963], ["Ga", 0.7273, 0.4942, 0.0052], ["O", 0.1681, 0.5634, 0.4809], ["O", 0.0121, 0.6023, 0.7254], ["B", 0.2716, 0.7534, 0.8337], ["O", 0.9181, 0.4467, 0.894], ["B", 0.1875, 0.2739, 0.6114], ["O", 0.6057, 0.6708, 0.494], ["O", 0.6344, 0.6146, 0.4104], ["O", 0.076, 0.8178, 0.9102], ["O", 0.8095, 0.9449, 0.819], ["O", 0.9665, 0.5685, 0.4784], ["O", 0.5113, 0.7227, 0.594], ["O", 0.6453, 0.8847, 0.8502], ["O", 0.2681, 0.9872, 0.9531], ["B", 0.1514, 0.6174, 0.9431], ["Ba", 0.8517, 0.5949, 0.6794], ["N", 0.571, 0.4722, 0.5091], ["O", 0.679, 0.0785, 0.8683], ["B", 0.6889, 0.8175, 0.9457], ["Ba", 0.1783, 0.0495, 0.7759], ["B", 0.9062, 0.2131, 0.4928], ["B", 0.0019, 0.2224, 0.6187], ["B", 0.1822, 0.1215, 0.4994], ["B", 0.6505, 0.5618, 0.4995], ["O", 0.3441, 0.3418, 0.9791], ["N", 0.1764, 0.7742, 0.8574], ["B", 0.4568, 0.9, 0.6487], ["O", 0.1195, 0.1434, 0.4697], ["B", 0.0672, 0.5474, 0.4614], ["B", 0.3076, 0.7089, 0.7292], ["B", 0.698, 0.9087, 0.4359], ["O", 0.3135, 0.347, 0.4134], ["O", 0.0775, 0.3428, 0.5593], ["O", 0.0261, 0.1171, 0.6044], ["B", 0.7448, 0.8186, 0.6098], ["B", 0.6084, 0.0062, 0.8454], ["O", 0.8634, 0.1064, 0.492], ["B", 0.4529, 0.0346, 0.8863], ["B", 0.4046, 0.3518, 0.4349], ["B", 0.8757, 0.4157, 0.8626], ["O", 0.3985, 0.2898, 0.4674], ["O", 0.5924, 0.8786, 0.4286], ["O", 0.5633, 0.288, 0.541], ["B", 0.8788, 0.9096, 0.9496], ["B", 0.6652, 0.5148, 0.7609], ["N", 0.7412, 0.2272, 0.4288], ["O", 0.981, 0.7457, 0.6406], ["B", 0.879, 0.8144, 0.4568], ["B", 0.9281, 0.7406, 0.6098], ["O", 0.6439, 0.5997, 0.9835], ["O", 0.5823, 0.8072, 0.9564], ["N", 0.8083, 0.3647, 0.7946], ["O", 0.7843, 0.8279, 0.4296], ["B", 0.8116, 0.4428, 0.5175], ["O", 0.336, 0.1762, 0.9425], ["B", 0.2756, 0.9228, 0.4289], ["O", 0.8269, 0.8007, 0.8612], ["O", 0.6963, 0.5356, 0.7949], ["B", 0.5662, 0.6062, 0.7109], ["B", 0.471, 0.3357, 0.5565], ["B", 0.1401, 0.7406, 0.8915], ["O", 0.1668, 0.9735, 0.5976], ["O", 0.9595, 0.2361, 0.5246], ["O", 0.8968, 0.2674, 0.6189], ["O", 0.9179, 0.5433, 0.9471], ["B", 0.1252, 0.401, 0.9506], ["O", 0.2259, 0.3751, 0.5979], ["O", 0.404, 0.7285, 0.7403], ["O", 0.9042, 0.1847, 0.7992], ["B", 0.7774, 0.3405, 0.7592], ["O", 0.7333, 0.7532, 0.6403], ["O", 0.7354, 0.7652, 0.9168], ["B", 0.9026, 0.5493, 0.9118], ["B", 0.6376, 0.7473, 0.6628], ["O", 0.1163, 0.7114, 0.9632], ["B", 0.5364, 0.7487, 0.5037], ["O", 0.6932, 0.0684, 0.681], ["B", 0.7681, 0.4638, 0.8121], ["Ba", 0.9681, 0.979, 0.5421], ["O", 0.7382, 0.3552, 0.5242], ["O", 0.634, 0.1004, 0.9846], ["N", 0.2053, 0.6955, 0.7145], ["O", 0.8528, 0.827, 0.5966], ["O", 0.8716, 0.3621, 0.4087], ["O", 0.0532, 0.9846, 0.4328], ["B", 0.6344, 0.1767, 0.9576], ["B", 0.8638, 0.1468, 0.7637], ["B", 0.7578, 0.8746, 0.8443], ["N", 0.7726, 0.5436, 0.5004], ["B", 0.8123, 0.7389, 0.8919], ["O", 0.4742, 0.5268, 0.5924], ["B", 0.4451, 0.47, 0.5106], ["B", 0.1457, 0.0781, 0.4388], ["B", 0.9852, 0.0359, 0.7183], ["O", 0.2777, 0.1887, 0.5067], ["B", 0.9819, 0.5463, 0.5954], ["Ba", 0.4766, 0.8334, 0.7983], ["O", 0.8839, 0.9785, 0.923], ["O", 0.2942, 0.2288, 0.7657], ["O", 0.7831, 0.0573, 0.7671], ["Ba", 0.1522, 0.8678, 0.6603], ["O", 0.841, 0.7261, 0.48], ["B", 0.1081, 0.6442, 0.7221], ["O", 0.4806, 0.5341, 0.698], ["O", 0.8072, 0.2437, 0.7429], ["N", 0.7345, 0.0206, 0.4476], ["N", 0.9683, 0.8452, 0.9653], ["O", 0.5882, 0.1062, 0.4104], ["O", 0.4318, 0.6284, 0.6443], ["N", 0.1705, 0.5097, 0.9587], ["O", 0.9005, 0.2939, 0.4678], ["B", 0.8749, 0.2845, 0.8138], ["O", 0.3694, 0.8939, 0.4086], ["O", 0.9354, 0.6491, 0.5872], ["O", 0.907, 0.3116, 0.8481], ["O", 0.2504, 0.859, 0.8114], ["B", 0.9172, 0.4366, 0.9635], ["O", 0.2576, 0.0281, 0.4423], ["O", 0.7924, 0.3926, 0.6562], ["O", 0.5701, 0.2708, 0.9601], ["B", 0.3024, 0.2853, 0.4867], ["O", 0.8907, 0.0042, 0.6954], ["O", 0.1183, 0.138, 0.9862], ["B", 0.0552, 0.7975, 0.945], ["O", 0.1608, 0.0365, 0.5225], ["O", 0.5936, 0.588, 0.746], ["O", 0.3662, 0.5283, 0.4916], ["O", 0.092, 0.525, 0.5862], ["O", 0.3432, 0.0353, 0.897], ["O", 0.4745, 0.2662, 0.7325], ["Ba", 0.3516, 0.9928, 0.5477], ["O", 0.4871, 0.0111, 0.8522], ["O", 0.6524, 0.8667, 0.5947], ["B", 0.0766, 0.8655, 0.4354], ["O", 0.8019, 0.4864, 0.8455], ["Ba", 0.9435, 0.0718, 0.8716], ["O", 0.3735, 0.9768, 0.7418], ["N", 0.3867, 0.938, 0.6749], ["B", 0.1619, 0.8798, 0.8374], ["B", 0.8385, 0.2914, 0.4366], ["B", 0.6397, 0.099, 0.9017], ["B", 0.3849, 0.2476, 0.7496], ["B", 0.6827, 0.1198, 0.4303], ["O", 0.4592, 0.3263, 0.5928], ["B", 0.5455, 0.8298, 0.6078], ["O", 0.4007, 0.402, 0.5374], ["O", 0.2241, 0.1681, 0.6023], ["O", 0.4534, 0.427, 0.6467], ["N", 0.6358, 0.6728, 0.6898], ["B", 0.789, 0.0384, 0.6901], ["O", 0.1319, 0.1415, 0.4053], ["O", 0.4746, 0.8251, 0.5151], ["B", 0.3135, 0.0652, 0.9318], ["O", 0.0983, 0.9712, 0.8366], ["O", 0.6978, 0.1584, 0.9263], ["O", 0.0837, 0.9882, 0.7117], ["O", 0.8813, 0.6459, 0.894], ["O", 0.0139, 0.3679, 0.9605], ["O", 0.9879, 0.7946, 0.4408], ["B", 0.828, 0.0173, 0.4705], ["O", 0.0912, 0.2835, 0.6324], ["B", 0.2537, 0.4898, 0.4863], ["O", 0.1892, 0.3113, 0.9396], ["B", 0.3869, 0.9563, 0.7097], ["B", 0.8644, 0.6169, 0.4849], ["O", 0.632, 0.0341, 0.808], ["O", 0.829, 0.3989, 0.9813], ["O", 0.9183, 0.434, 0.5329], ["O", 0.7115, 0.4233, 0.7416], ["O", 0.92, 0.4727, 0.6159], ["B", 0.9831, 0.3407, 0.538], ["O", 0.3601, 0.6916, 0.8293], ["O", 0.2296, 0.376, 0.4892], ["O", 0.8815, 0.9186, 0.479], ["O", 0.5335, 0.0611, 0.9111], ["B", 0.4708, 0.6292, 0.6097], ["B", 0.7406, 0.0148, 0.7979], ["O", 0.7657, 0.8881, 0.9651], ["B", 0.4521, 0.5317, 0.6636], ["O", 0.9659, 0.1113, 0.7446], ["O", 0.5545, 0.8255, 0.6503], ["B", 0.8679, 0.3767, 0.631], ["B", 0.2902, 0.2748, 0.9535], ["N", 0.192, 0.8332, 0.4299], ["O", 0.0752, 0.5094, 0.4283], ["O", 0.1631, 0.6366, 0.9071], ["B", 0.624, 0.3698, 0.5227], ["O", 0.4529, 0.9124, 0.612], ["B", 0.1324, 0.419, 0.5803], ["B", 0.4566, 0.4267, 0.6102], ["O", 0.4975, 0.4158, 0.4301], ["Ba", 0.6267, 0.281, 0.6879], ["B", 0.1416, 0.0811, 0.6016]]}, "definitions": "The barrier for holes is the channel's valence edge less the insulator's, and that for electrons is the insulator's conduction edge less the channel's. By our own rule, the glass's valence edge passes over one filled level for every 20 anions, which in oxides usually puts it 0.2 to 0.7 eV under the highest, and with nitrogen can put it further. Its conduction edge passes over up to as many empty levels that are spread over fewer than ten atoms.", "run_times": ["r²SCAN and HSE06 on the channel's crystal in our DFT code (8 atoms): 91 s on 16 vCPUs (AMD EPYC).", "melt, quench and vibrations of the glass with PET-MAD, 6 runs (129 atoms): 4,871 to 5,123 s each on 4 vCPUs (AMD EPYC).", "r²SCAN relaxation of the glass in our DFT code, 6 runs (129 atoms): 512 to 1,041 s each on 16 vCPUs (AMD EPYC, Intel Xeon).", "levels of the glass in our DFT code, once with HSE06 and twice with dielectric-dependent PBE0, 6 runs (129 atoms): 366 to 731 s each on 16 vCPUs (AMD EPYC, Intel Xeon).", "melt and quench of the insulator on the channel with PET-MAD, 10 runs (280 atoms): 645 to 3,245 s each on 16 vCPUs (AMD EPYC, Intel Xeon).", "r²SCAN relaxation of the stack in our DFT code, 10 runs (280 atoms): 314 to 651 s each on 16 vCPUs (AMD EPYC, Intel Xeon)."]}